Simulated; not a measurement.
{"formula": "RbPb(CO3)2", "space_group": "C2/c", "property": "relaxed structure and formation energy", "method": {"name": "r²SCAN", "program": "dft", "known_error": "On oxides and halides in our tests, it missed measured formation enthalpies by 0.07 eV per atom and volumes by 1% on average. Its competing phases and elements may have used any of our builds. Put on one zero, their energies agreed within 0.13 meV per atom in nine of ten, but about one magnetic run in fifty ended in another state."}, "notes": ["A learned potential took the relaxation's first steps, and DFT finished it. No distortion of lower symmetry was looked for, except any that an order of spins or orbitals brings, so the crystal may be unstable against one.", "The values with spin–orbit coupling rest on a further run, with no atom moved. All the others leave it out. In our tests on four compounds of Pb, formation energies lay 0.12 eV per atom below measured enthalpies on average without the coupling, and 0.03 below with it.", "The hull is built from a list of measured and predicted phases of these elements, in the same method. Most of those were relaxed by a learned potential and then loosely by DFT, which in a few left the potential's cell as it was.", "Without spin–orbit coupling, which lowers free atoms of Tl, Pb, Bi and Po, the cohesive energy is too high.", "The states at the Fermi level are averaged over about 0.1 eV.", "A label such as O1 counts that element's sites, in the structure's order.", "The formation energy is relative to bcc Rb, fcc Pb, graphite and O₂ molecules.", "Our list of phases has no other structure of this formula, so none was compared."], "structure": {"cell": {"a": 9.297, "b": 9.804, "c": 7.328, "beta": 115.02}, "sites": [["Rb", "4e", 0, 0.1012, 0.25], ["Pb", "4e", 0, 0.6451, 0.25], ["C", "8f", 0.2281, 0.3925, 0.2471], ["O", "8f", 0.1029, 0.3422, 0.1116], ["O", "8f", 0.1346, 0.1651, 0.6848], ["O", "8f", 0.2283, 0.4925, 0.8348]], "relaxed_in": "r²SCAN", "before_relaxation": {"source": "a calculated one from the Alexandria database", "space_group": "C2/c", "cell": {"a": 9.454, "b": 10.155, "c": 7.369, "beta": 112.43}, "sites": [["Rb", "4e", 0, 0.103, 0.25], ["Pb", "4e", 0, 0.6481, 0.25], ["C", "8f", 0.2298, 0.3877, 0.2387], ["O", "8f", 0.1171, 0.3282, 0.109], ["O", "8f", 0.1343, 0.1644, 0.6793], ["O", "8f", 0.22, 0.4951, 0.8057]]}}, "values": {"formation_energy_eV_per_atom": -1.49, "energy_above_hull_meV_per_atom": 47, "cohesive_energy_eV_per_atom": 5.07, "band_gap_eV": 0.0, "states_at_fermi_level_per_eV_per_atom": 0.23, "unenhanced_sommerfeld_coefficient_mJ_per_K2_per_mol_of_atoms": 0.55, "density_g_per_cm3": 4.53, "volume_Å3_per_atom": 15.13, "magnetic_order": "none", "formation_energy_with_spin_orbit_eV_per_atom": -1.457, "band_gap_with_spin_orbit_eV": 0.0, "states_at_fermi_level_with_spin_orbit_per_eV_per_atom": 0.23, "dimensions_of_bonding": 3, "is_polar": false, "nearest_neighbours_Å": {"C–O": 1.27, "Pb–O": 2.36, "Rb–O": 2.89}, "neighbours": {"Rb": "10 O at 2.89 to 3.20 Å", "Pb": "6 O (2 at 2.36, 2 at 2.40 and 2 at 2.41 Å)", "C": "3 O (1 at 1.27, 1 at 1.29 and 1 at 1.30 Å)", "O1": "1 C at 1.27 Å, 1 Pb at 2.41 Å (C–O–Pb 130°) and 1 Rb at 2.89 Å", "O2": "1 C at 1.29 Å, 1 Pb at 2.40 Å (C–O–Pb 141°) and 2 Rb at 2.96 and 3.02 Å", "O3": "1 C at 1.30 Å, 1 Pb at 2.36 Å (C–O–Pb 124°) and 2 Rb at 2.99 and 3.20 Å"}, "shortest_distances_of_other_pairs_Å": {"Rb–C": 3.24}, "lowest_mixture_of_other_formulas": [{"formula": "PbCO3", "space_group": "Pnma", "share_of_atoms": 0.5, "formation_energy_eV_per_atom": -1.494, "structure_is_from": "the Materials Project"}, {"formula": "Rb2C2O5", "space_group": "P2_1", "share_of_atoms": 0.45, "formation_energy_eV_per_atom": -1.755, "structure_is_from": "our own calculations"}, {"formula": "O2", "space_group": "C2/m", "share_of_atoms": 0.05, "formation_energy_eV_per_atom": -0.028, "structure_is_from": "the Materials Project"}], "energy_above_that_mixture_meV_per_atom": 47}, "notes_on_the_results": {"notes": ["Through its 6 O, Pb shares corners with 6 C. Through its 3 O, C shares corners with 3 Pb. That count leaves out Rb.", "No moments survive from a start with parallel spins.", "Its electrons could fill whole bands, but these overlap the next by at least 1.49 eV."]}, "run_times": {"relaxation_and_ground_state": ["The learned potential PET-MAD, first guess at the structure, which DFT may not use (20 atoms): 20 s on 4 vCPUs (AMD EPYC).", "r²SCAN single point, 2 runs (20 atoms): 13 s (60 k-points, light settings) and 28 s (36 k-points, spin-polarised) on 4 vCPUs (Intel Xeon).", "r²SCAN single point, 2 runs (20 atoms): 12 s (60 k-points, spin-polarised, light settings) and 27 s (324 k-points) on 16 vCPUs (Intel Xeon).", "r²SCAN relaxation (20 atoms, 144 k-points, 9 steps): 12 s on 16 vCPUs (AMD EPYC).", "r²SCAN single point with band energies (20 atoms, 160 k-points, bands at 226 k-points): 9 s on 16 vCPUs (AMD EPYC).", "r²SCAN single point with density of states (20 atoms, 60 k-points, 480-point k-mesh for the density of states): 19 s on 16 vCPUs (Intel Xeon).", "r²SCAN+SOC single point with density of states (20 atoms, 60 k-points, 480-point k-mesh for the density of states): 63 s on 16 vCPUs (Intel Xeon).", "Together these used 42 vCPU-minutes."]}}